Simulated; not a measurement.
{"formula": "Ta4BC", "space_group": "P2/m", "property": "plasma frequency and Fermi velocity", "method": {"name": "r²SCAN", "program": "The DFT code and BoltzTraP2 26.3.1", "known_error": "In our tests on 28 metals, its plasma frequencies missed the measured ones by 13% in the median and were mostly too high, most of all in the magnets Fe and FeSn, at 1.7 and 2.6 times the measured."}, "notes": ["BoltzTraP2 interpolated the bands from 1649 irreducible k-points. The sums over the Fermi surface are at 300 K, without spin–orbit coupling. The plasma frequency is Drude's, unscreened. All electrons are taken to have one mean free path λ, which isn't calculated. Correlations that make electrons heavier are left out."], "values": {"plasma_frequency_eV": 4.16, "rms_fermi_velocity_1e5_m_per_s": 4.35, "resistivity_times_mean_free_path_1e-16_ohm_m2": 13.2, "lowest_plasma_frequency_eV": 3.88, "highest_plasma_frequency_eV": 4.63, "resistivity_times_mean_free_path_along_best_axis_1e-16_ohm_m2": 10.5, "resistivity_times_mean_free_path_along_worst_axis_1e-16_ohm_m2": 15.6}, "structure": {"cell": {"a": 4.992, "b": 3.125, "c": 5.449, "beta": 90.92}, "sites": [["Ta", "2m", 0.2533, 0, 0.3396], ["Ta", "2n", 0.2592, 0.5, 0.8343], ["B", "1a", 0, 0, 0], ["C", "1f", 0, 0.5, 0.5]], "relaxed_in": "r²SCAN", "starting_structure": "a calculated one from the Alexandria database"}, "ground_state": {"method": "r²SCAN", "program": "dft", "energy_above_hull_meV_per_atom": 85, "magnetic_order": "none"}, "notes_on_the_results": {"notes": ["The plasma frequency is 4.63 eV at 8° from the normal to the ab plane, 3.94 at 8° from a and 3.88 along b, with a root mean square of 4.16. On their own k-mesh, these sums have 0.50 states per eV and atom at the Fermi level.", "The resistivity times λ is 10.5 × 10⁻¹⁶ Ω m² at 10° from the normal to the ab plane, 14.7 at 10° from a and 15.6 along b, with a harmonic mean of 13.2."]}, "run_times": {"this_property": ["r²SCAN single point with band energies (6 atoms, 504 k-points, bands at 234 k-points): 11 s on 4 vCPUs (AMD EPYC).", "r²SCAN single point with band energies, 4 runs (6 atoms, 504 k-points): from 4 s (bands at 320 k-points) to 16 s (bands at 632 k-points) on 16 vCPUs, summing to 34 s.", "BoltzTraP2, band interpolation and Boltzmann transport, 3 runs (6 atoms, 4 bands): from 4 s (234 irreducible k-points) to 12 s (1,649 irreducible k-points) on 4 vCPUs (Intel Xeon), summing to 22 s.", "Together these used 11 vCPU-minutes."]}}